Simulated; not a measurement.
{"formula": "K2AgNpCl8", "space_group": "P2/m", "property": "a calculation that gave no result", "of": {"calculation": "a fit to the energies of spin orders", "settings": {"transition": "Curie"}}, "method": {"name": "a fit to the energies of spin orders, for the crystal as relaxed in r²SCAN+U (U = 1 eV on Np)", "program": "The DFT code for the ground state"}, "notes": ["The remaining notes are on the crystal's structure and ground state.", "The ground state's moments on neptunium are the spins alone, without the orbital moments that spin–orbit coupling brings. The real moments on neptunium, and their order, may be quite different, or they may vanish.", "r²SCAN+U can choose the wrong magnetic order, or give one to a crystal that really has none."], "caution": "The crystal's structure or ground state is in some doubt; see the notes after the results.", "structure": {"cell": {"a": 6.635, "b": 8.368, "c": 6.769, "beta": 93.82}, "sites": [["K", "2i", 0, 0.2385, 0], ["Ag", "1g", 0.5, 0, 0.5], ["Np", "1h", 0.5, 0.5, 0.5], ["Cl", "2m", 0.302, 0, 0.1952], ["Cl", "2n", 0.2862, 0.5, 0.1649], ["Cl", "4o", 0.2733, 0.2678, 0.6277]], "relaxed_in": "r²SCAN+U (U = 1 eV on Np)", "starting_structure": "a calculated one from the Alexandria database"}, "ground_state": {"method": "r²SCAN+U", "program": "dft", "energy_above_hull_meV_per_atom": 69, "magnetic_order": "ferrimagnetic", "kind_of_order_is_decided_in_this_method": false}, "notes_on_the_results": {"notes": ["The calculation in r²SCAN+U (U = 1 eV on Np) gave no ordering temperature. The couplings were to be fitted to the energies of collinear orders. 14 runs were made, in cells of up to 24 atoms, of which 10 are left out, for moments that changed their sizes or directions. The k-meshes have 30 to 60 points. That leaves too few to fix the couplings, so there are no values. Spins that turn over or change size with their order don't follow a Heisenberg model.", "The remaining notes are on the crystal's structure and ground state.", "The crystal's relaxation moved far from the starting structure.", "The magnetic order is undecided, since the lowest states are too close to rank with confidence.", "The gap depends on the order: in r²SCAN+U and on the same k-points, another state, with opposed spins and no net moment, has a gap that is 0.22 eV wider.", "The crystal has moments on Ag, which has no U, and in our tests on such compounds the gap in r²SCAN+U was typically a third of HSE06's."]}, "run_times": {"this_calculation": ["r²SCAN+U single point, 2 runs (12 atoms, 60 k-points, spin-polarised): 88 s to 1.8 min each on 4 vCPUs (Intel Xeon).", "r²SCAN+U single point, 12 runs (24 atoms, spin-polarised): from 36 s (30 k-points) to 92 s (36 k-points) on 16 vCPUs (Intel Xeon), summing to 12 min.", "Together these used 3.4 vCPU-hours."]}}